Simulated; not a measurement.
{"formula": "LaZn2Ga2", "space_group": "P4/nmm", "property": "relaxed structure and formation energy", "method": {"name": "r²SCAN", "program": "dft", "known_error": "On alloys and other crystals with few anions or none in our tests, it missed measured formation enthalpies by 0.05 eV per atom and volumes by 1.5% on average. Its competing phases and elements may have used any of our builds. Put on one zero, their energies agreed within 0.13 meV per atom in nine of ten, but about one magnetic run in fifty ended in another state."}, "notes": ["A learned potential took the relaxation's first steps, and DFT finished it. No distortion of lower symmetry was looked for, except any that an order of spins or orbitals brings, so the crystal may be unstable against one.", "The hull is built from a list of measured and predicted phases of these elements, in the same method. Most of those were relaxed by a learned potential and then loosely by DFT, which in a few left the potential's cell as it was.", "The states at the Fermi level are averaged over about 0.1 eV.", "A label such as Zn1 counts that element's sites, in the structure's order.", "The formation energy is relative to double hcp La, hcp Zn and α-Ga."], "values": {"formation_energy_eV_per_atom": -0.574, "energy_above_hull_meV_per_atom": 17, "cohesive_energy_eV_per_atom": 3.08, "band_gap_eV": 0.0, "states_at_fermi_level_per_eV_per_atom": 0.29, "unenhanced_sommerfeld_coefficient_mJ_per_K2_per_mol_of_atoms": 0.67, "density_g_per_cm3": 6.97, "volume_Å3_per_atom": 19.48, "magnetic_order": "none", "dimensions_of_bonding": 3, "is_polar": false, "nearest_neighbours_Å": {"Zn–Ga": 2.48, "La–Ga": 3.28}, "neighbours": {"La": "8 Ga (4 at 3.28 and 4 at 3.42 Å) and 8 Zn (4 at 3.28 and 4 at 3.39 Å)", "Zn1": "4 Ga at 2.56 Å, 4 Zn at 3.04 Å and 4 La at 3.39 Å [distorted cuboctahedron]", "Zn2": "5 Ga (1 at 2.48 and 4 at 2.57 Å) and 4 La at 3.28 Å", "Ga1": "4 Zn at 2.57 Å, 4 Ga at 3.04 Å and 4 La at 3.42 Å [distorted cuboctahedron]", "Ga2": "5 Zn (1 at 2.48 and 4 at 2.56 Å) and 4 La at 3.28 Å"}, "lowest_mixture_of_other_formulas": [{"formula": "La2Zn3Ga5", "space_group": "Ibam", "share_of_atoms": 0.5, "formation_energy_eV_per_atom": -0.589, "structure_is_from": "Alexandria"}, {"formula": "La2Zn5Ga3", "space_group": "Ibam", "share_of_atoms": 0.5, "formation_energy_eV_per_atom": -0.543, "structure_is_from": "Alexandria"}], "energy_above_that_mixture_meV_per_atom": -8}, "structure": {"origin_choice": 2, "cell": {"a": 4.298, "c": 10.545}, "sites": [["La", "2c", 0.25, 0.25, 0.2482], ["Zn", "2a", 0.75, 0.25, 0], ["Zn", "2c", 0.25, 0.25, 0.6336], ["Ga", "2b", 0.75, 0.25, 0.5], ["Ga", "2c", 0.25, 0.25, 0.8685]], "relaxed_in": "r²SCAN", "before_relaxation": {"source": "a calculated one from the Alexandria database", "space_group": "P4/nmm", "origin_choice": 2, "cell": {"a": 4.332, "c": 10.617}, "sites": [["La", "2c", 0.25, 0.25, 0.2487], ["Zn", "2a", 0.75, 0.25, 0], ["Zn", "2c", 0.25, 0.25, 0.6341], ["Ga", "2b", 0.75, 0.25, 0.5], ["Ga", "2c", 0.25, 0.25, 0.8673]]}}, "notes_on_the_results": {"notes": ["The crystal lies 17 meV per atom above another structure of this formula, one from Alexandria in space group I4/mmm. That structure has a formation energy of −0.590 eV per atom and 19.5 Å³ per atom, and is listed with 5 atoms in its primitive cell. On its own mesh of k-points, that structure's gap is zero in r²SCAN.", "No lower state came from starting with parallel or opposed spins."]}, "run_times": {"relaxation_and_ground_state": ["The learned potential PET-MAD, first guess at the structure, which DFT may not use (10 atoms): 14 s on 4 vCPUs (AMD EPYC).", "r²SCAN single point, 8 runs (10 atoms): from 11 s (192 k-points, light settings) to 28 s (192 k-points, spin-polarised, light settings) on 4 vCPUs (Intel Xeon), summing to 2.4 min.", "r²SCAN single point, 4 runs (20 atoms, spin-polarised, light settings): from 8 s (96 k-points) to 16 s (98 k-points) on 16 vCPUs, summing to 47 s.", "r²SCAN relaxation (10 atoms, 196 k-points, 5 steps): 22 s on 4 vCPUs (Intel Xeon).", "r²SCAN single point with band energies (10 atoms, 256 k-points, bands at 115 k-points): 10 s on 16 vCPUs (Intel Xeon).", "Together these used 27 vCPU-minutes."]}}